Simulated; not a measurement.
{"material": "I4/m Zr₅Te₄(110) on Cmcm YGe₃(021)", "family": "joints between two conductors", "design": {"substrate": "YGe3", "film": "Zr5Te4", "fit": 1}, "method": "One abrupt interface between two stoichiometric slabs in vacuum, at 0 K, with the film strained to the substrate. Indices are on the axes of each space group's standard setting. Each crystal was relaxed beforehand in r²SCAN+rVV10 in VASP. The learned potential PET-MAD ranked its faces and endings, and with D3 chose the arrangement, and but for magnetic metals and some other magnets set the film's thinning and inner displacements and each slab's far face, which DFT holds as they are. r²SCAN+rVV10 in our DFT code (PAW, 480 eV, dipole correction) relaxed up to 6 Å on each side of the interface, and the same atoms of each slab alone, for up to three pairs of endings. The values are those of the pair with the highest work of separation less the cost of its two cuts, which is the potential's less what the bare slabs gain in DFT.", "check_against_measurements": {"summary": "The works were compared with published values for 30 pairs. The 6 pairs of solid elements, whose values rest on estimated surface energies, were 0.27 J/m² off (root mean square), but the 24 of a metal on a carbide, nitride or boride, mostly measured as liquid drops and then raised by 28% (the median by which the solid metals' calculated surface energies exceed their liquids' measured surface tensions), were 1.3 J/m² too high on average, and their differences hardly beat predicting none (1.15 against 1.26 J/m²). The work functions of 41 faces, nearly all of elements, were 0.31 eV off, and 0.11 eV too low on average. Works between other compounds, and the distance, are unchecked. About a fifth of the library was added after this comparison: most of its magnets, ordered alloys and semimetals, every crystal of over 24 atoms, and those with Pr, Nd or a noble gas.", "properties": {"work of separation": {"bar": "missed, with an error in a change of 1.18 J/m², against a bar of 0.45 and 1.44 for predicting no change", "least_change_taken_as_resolved": "1.45 J/m²"}, "contact potential": {"bar": "missed, with an error in a change of 0.41 eV, against a bar of 0.30 and 0.82 for predicting no change", "least_change_taken_as_resolved": "0.45 eV"}}}, "warnings": ["Nothing tests how far the two crystals would react in time, or whether this interface could be grown. Other faces, endings or oxygen contents can give very different values."], "substrate": {"formula": "YGe3", "space_group": "Cmcm", "lattice_lengths_A": [3.998, 21.045, 3.886], "face": "(021)", "cells_in_the_ending": 1, "outer_planes_before_relaxing": "Ge₂, YGe at 0.9 Å, YGe at 1.7 Å, Ge₂ at 2.6 Å", "on_the_relaxed_bare_face": "each element's outermost atom lies at a depth of 0.0 Å for Ge and 0.9 Å for Y", "bare_work_function_eV": 4.53}, "film": {"formula": "Zr5Te4", "space_group": "I4/m", "lattice_lengths_A": [10.804, 10.804, 3.87], "face": "(110)", "cells_in_the_ending": 1, "outer_planes_before_relaxing": "ZrTe, Te at 0.8 Å, Zr at 2.1 Å, Zr at 2.5 Å", "on_the_relaxed_bare_face": "each element's outermost atom lies at a depth of 0.0 Å for Te and 0.4 Å for Zr", "note": "The lattice lengths are the unstrained crystal's, and the bare levels the strained film's.", "bare_work_function_eV": 3.62}, "fit": "3 cells of Zr₅Te₄(110) on 2 of YGe₃(021), with [1-1-1] along [100], in 89.7 Å² and 118 atoms; the film is strained by +4.7% and −3.4% in the plane and +0.1% along its normal", "values": {"work_of_separation_J_per_m2": 1.07, "shortest_distance_across_A": 2.57, "contact_potential_eV": -0.91}, "standard_errors": {}, "definitions": {"work_of_separation_J_per_m2": "The energy to part the interface into two relaxed slabs, with the film still strained.", "shortest_distance_across_A": "The shortest distance between an atom of the substrate and one of the film.", "contact_potential_eV": "The film's work function less the substrate's, on the bare faces that join."}, "search": ["the learned potential PET-MAD, with D3's dispersion, relaxed 32 placings, and has a work of separation of 1.14 J/m² for this one", "YGe₃ ends, before relaxing and in one cell of its face, in Ge₂, YGe at 0.9 Å, YGe at 1.7 Å, Ge₂ at 2.6 Å", "Zr₅Te₄ ends, before relaxing and in one cell of its face, in ZrTe, Te at 0.8 Å, Zr at 2.1 Å, Zr at 2.5 Å"], "other_endings": [], "bonding": "shortest distance across 2.57 Å (Zr–Ge, the film's atom first); contacts within 1.17 times their covalent radii and 0.7 Å of both atoms' shortest: Zr–Ge 5.6 per nm² at 2.57–3.18 Å, Te–Y 3.3 per nm² at 3.20–3.81 Å", "structure": {"cell_A": [[-7.997, 0.0, 0.0], [1.999, -11.217, 0.0], [0.0, 0.0, 43.2]], "symbols": "Ge Ge Ge Y Y Ge Ge Ge Ge Ge Ge Y Y Ge Ge Ge Ge Ge Ge Y Y Ge Ge Ge Ge Ge Ge Y Y Ge Ge Ge Ge Ge Ge Y Y Ge Ge Ge Ge Ge Ge Y Y Ge Ge Ge Ge Ge Ge Y Y Ge Ge Ge Ge Ge Ge Y Y Ge Ge Ge Te Zr Te Zr Zr Zr Te Zr Te Te Zr Te Zr Zr Zr Te Zr Te Te Zr Te Zr Zr Zr Te Zr Te Te Zr Te Zr Zr Zr Te Zr Te Te Zr Te Zr Zr Zr Te Zr Te Te Zr Te Zr Zr Zr Te Zr Te", "substrate_atoms": 64, "positions_from_the_learned_potential_A": [[-6.0, -2.24, 7.61], [-0.0, -7.11, 7.42], [-3.99, -11.17, 8.4], [-6.0, -5.08, 8.38], [-5.99, -8.96, 8.87], [-0.0, -3.07, 9.18], [0.0, -6.78, 9.86], [0.01, -0.7, 9.91], [-5.99, -3.71, 11.05], [0.0, -8.94, 11.13], [-6.0, -1.43, 12.0], [-6.0, -6.53, 12.03], [-6.0, -10.51, 12.64], [-0.0, -4.43, 12.81], [-0.0, -8.11, 13.53], [-0.0, -2.12, 13.67], [-6.0, -5.06, 14.65], [-0.0, -10.28, 14.8], [-6.0, -2.75, 15.51], [-6.0, -7.88, 15.68], [-0.01, -0.66, 16.27], [-0.01, -5.74, 16.29], [-0.0, -9.48, 17.2], [-0.13, -3.49, 17.33], [-5.95, -6.49, 18.37], [-6.0, -0.55, 18.34], [-6.03, -3.99, 18.81], [-6.02, -9.4, 19.41], [-0.0, -2.08, 20.1], [0.14, -7.08, 20.06], [0.06, -11.2, 20.81], [0.74, -4.85, 21.03], [-2.0, -2.24, 7.61], [-4.0, -7.11, 7.42], [0.01, -11.17, 8.4], [-2.0, -5.08, 8.38], [-2.0, -8.96, 8.87], [-4.0, -3.07, 9.18], [-4.0, -6.78, 9.86], [-3.99, -0.7, 9.91], [-1.99, -3.71, 11.05], [-4.0, -8.94, 11.13], [-2.0, -1.43, 12.0], [-2.0, -6.53, 12.03], [-2.0, -10.51, 12.64], [-4.0, -4.43, 12.81], [-4.0, -8.11, 13.53], [-4.0, -2.12, 13.67], [-2.0, -5.06, 14.65], [-4.0, -10.28, 14.8], [-2.0, -2.75, 15.51], [-2.0, -7.88, 15.68], [-3.98, -0.66, 16.27], [-4.01, -5.75, 16.31], [-3.98, -9.48, 17.21], [-3.88, -3.49, 17.33], [-1.89, -6.49, 18.55], [-1.99, -0.47, 18.41], [-2.01, -4.07, 19.07], [-1.94, -9.38, 19.54], [-3.98, -2.06, 20.03], [-4.01, -7.22, 19.98], [-4.02, -11.19, 20.64], [-4.56, -4.98, 20.82], [-6.45, -4.05, 35.78], [-3.99, -5.5, 35.4], [-2.2, -3.2, 34.97], [0.38, -2.37, 33.72], [-3.46, -11.2, 33.17], [-1.94, -5.07, 32.74], [0.64, -4.25, 31.49], [-5.59, -1.95, 30.77], [-3.07, -3.37, 30.68], [-6.84, -2.18, 28.12], [-4.31, -3.6, 28.03], [-1.88, -5.05, 27.34], [0.7, -4.22, 26.07], [-5.14, -1.85, 25.64], [-2.27, -3.17, 25.16], [0.28, -2.34, 23.85], [-5.33, -3.87, 23.14], [-2.6, -5.16, 23.13], [-5.78, -7.79, 35.78], [-3.32, -9.23, 35.4], [-1.53, -6.94, 34.97], [1.04, -6.11, 33.72], [-4.79, -3.72, 33.17], [-1.28, -8.81, 32.74], [1.31, -7.99, 31.49], [-4.93, -5.69, 30.77], [-2.4, -7.11, 30.68], [-6.18, -5.92, 28.12], [-3.65, -7.34, 28.03], [-1.23, -8.8, 27.34], [1.36, -8.02, 26.09], [-4.44, -5.59, 25.57], [-1.61, -6.95, 25.14], [0.97, -6.14, 23.94], [-4.57, -7.31, 22.86], [-2.11, -8.93, 23.0], [-7.11, -0.31, 35.78], [-4.66, -1.76, 35.4], [-0.87, -10.68, 34.97], [1.71, -9.85, 33.72], [-4.13, -7.46, 33.17], [-2.61, -1.33, 32.74], [-0.03, -0.51, 31.49], [-4.26, -9.43, 30.77], [-1.73, -10.85, 30.68], [-5.51, -9.66, 28.12], [-2.98, -11.08, 28.03], [-2.55, -1.27, 27.31], [0.06, -0.43, 26.04], [-3.79, -9.26, 25.58], [-0.99, -10.61, 25.08], [1.68, -9.76, 23.78], [-5.91, -0.1, 23.2], [-3.44, -1.55, 23.12]], "relaxed_positions_A": [[-6.0, -2.24, 7.61], [-0.0, -7.11, 7.42], [-3.99, -11.17, 8.4], [-6.0, -5.08, 8.38], [-5.99, -8.96, 8.87], [-0.0, -3.07, 9.18], [0.0, -6.78, 9.86], [0.01, -0.7, 9.91], [-5.99, -3.71, 11.05], [0.0, -8.94, 11.13], [-6.0, -1.43, 12.0], [-6.0, -6.53, 12.03], [-6.0, -10.51, 12.64], [0.0, -4.43, 12.81], [0.0, -8.11, 13.53], [0.0, -2.12, 13.67], [-6.0, -5.06, 14.65], [0.0, -10.28, 14.8], [-6.0, -2.75, 15.51], [-6.0, -7.88, 15.68], [-0.02, -0.67, 16.27], [-0.01, -5.74, 16.26], [-0.01, -9.49, 17.21], [-0.15, -3.5, 17.31], [-6.01, -6.5, 18.36], [-6.0, -0.53, 18.36], [-6.04, -4.02, 18.8], [-6.03, -9.37, 19.41], [0.01, -2.07, 20.11], [0.11, -7.08, 20.07], [0.05, -11.16, 20.8], [0.61, -4.83, 21.02], [-2.0, -2.24, 7.61], [-4.0, -7.11, 7.42], [0.01, -11.17, 8.4], [-2.0, -5.08, 8.38], [-2.0, -8.96, 8.87], [-4.0, -3.07, 9.18], [-4.0, -6.78, 9.86], [-3.99, -0.7, 9.91], [-1.99, -3.71, 11.05], [-4.0, -8.94, 11.13], [-2.0, -1.43, 12.0], [-2.0, -6.53, 12.03], [-2.0, -10.51, 12.64], [-4.0, -4.43, 12.81], [-4.0, -8.11, 13.53], [-4.0, -2.12, 13.67], [-2.0, -5.06, 14.65], [-4.0, -10.28, 14.8], [-2.0, -2.75, 15.51], [-2.0, -7.88, 15.68], [-3.98, -0.68, 16.28], [-3.99, -5.76, 16.32], [-3.99, -9.48, 17.22], [-3.9, -3.51, 17.34], [-1.96, -6.49, 18.56], [-2.0, -0.47, 18.43], [-1.98, -4.08, 19.12], [-1.94, -9.36, 19.56], [-4.02, -2.06, 20.06], [-4.07, -7.16, 20.0], [-4.04, -11.11, 20.66], [-4.64, -4.94, 20.88], [-6.44, -4.05, 35.83], [-3.99, -5.5, 35.45], [-2.2, -3.2, 35.02], [0.38, -2.38, 33.77], [-3.46, -11.2, 33.22], [-1.94, -5.07, 32.8], [0.64, -4.25, 31.54], [-5.59, -1.95, 30.82], [-3.07, -3.38, 30.73], [-6.84, -2.19, 28.18], [-4.31, -3.61, 28.09], [-1.89, -5.05, 27.39], [0.7, -4.24, 26.12], [-5.13, -1.83, 25.67], [-2.26, -3.15, 25.2], [0.27, -2.36, 23.9], [-5.31, -3.85, 23.22], [-2.61, -5.17, 23.19], [-5.78, -7.79, 35.83], [-3.32, -9.24, 35.45], [-1.53, -6.94, 35.02], [1.05, -6.12, 33.77], [-4.79, -3.73, 33.22], [-1.28, -8.81, 32.8], [1.31, -7.99, 31.54], [-4.93, -5.69, 30.82], [-2.4, -7.12, 30.73], [-6.18, -5.93, 28.18], [-3.65, -7.35, 28.09], [-1.22, -8.8, 27.39], [1.36, -8.03, 26.13], [-4.44, -5.61, 25.62], [-1.57, -6.95, 25.2], [0.99, -6.15, 23.97], [-4.59, -7.31, 22.9], [-2.11, -8.92, 23.03], [-7.11, -0.31, 35.83], [-4.65, -1.76, 35.45], [-0.87, -10.68, 35.02], [1.71, -9.86, 33.77], [-4.13, -7.47, 33.22], [-2.61, -1.33, 32.8], [-0.02, -0.52, 31.54], [-4.26, -9.43, 30.82], [-1.73, -10.86, 30.73], [-5.51, -9.67, 28.18], [-2.98, -11.08, 28.09], [-2.56, -1.27, 27.37], [0.03, -0.45, 26.08], [-3.79, -9.26, 25.62], [-0.93, -10.6, 25.13], [1.71, -9.74, 23.82], [-5.93, -0.13, 23.22], [-3.41, -1.52, 23.15]], "largest_force_eV_per_A": 0.031}, "run_times": ["structure search with the learned potential PET-MAD and D3 (118 atoms): 197 s on 16 vCPUs (AMD EPYC).", "r²SCAN+rVV10 relaxation of a slab in our DFT code, 3 runs (54 to 118 atoms): 94 to 381 s each on 16 vCPUs (Intel Xeon).", "r²SCAN+rVV10 single point of a slab in our DFT code, 3 runs (54 to 118 atoms): 96 to 515 s each on 16 vCPUs (Intel Xeon)."]}